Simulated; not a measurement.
{"formula": "K2CaZnBi2", "space_group": "Ibam", "property": "orbital make-up of the electronic states", "method": {"name": "r²SCAN+rVV10, with Löwdin's projections of the states", "program": "our DFT code", "known_error": "In our tests on 61 crystals, our DFT code and VASP agreed within 0.05 eV on a centre and 1 point on a share nine times in ten, but another choice of orbitals often changes a share by 10 to 60% of itself, and typically moves a centre by 0.1 eV, or by 0.3 for an early metal's d and 0.7 for a metal's p."}, "notes": ["Our DFT code projects the states on free atoms' orbitals, made orthogonal by Löwdin's method, and our own script averages over energy, so counts and shares are approximate.", "A shell's centre is the mean energy of the middle 80% of its filled states, over all its element's atoms, and its marks are the means around their 10% and 90% points. Its count includes its share of the bonds, so a formally empty shell has one too.", "In our tests against measurement (in arXiv:1505.05245 and arXiv:2007.11150), r²SCAN put the d states of Zn and Cd 1.6 to 3.2 eV too high.", "Energies are from the valence-band top, and states are counted down to −17 eV. A shell may have gaps between its marks, so its centre is a mean and needn't be a level. Weight in a distant band can pull a mark far out, and the centre too.", "The shares of the highest filled and the lowest empty state are means over any states that are degenerate with them. Those within 0.3 eV can differ, since a flatter band nearby can outweigh that state.", "The empty d shell of Ca is projected on for the shares, and not for the counts.", "The d shell of Ca is wide enough to take in part of the neighbours' states, so its weight in the filled states can be too high.", "These states are calculated without spin–orbit coupling, which would split Bi 6p, and could mix or swap the make-up of the band edges.", "The remaining notes are on the crystal's structure and ground state.", "The ground state's two gaps alone don't show whether spin–orbit coupling has inverted the bands.", "Without spin–orbit coupling, the gap in r²SCAN+rVV10 of a compound of Pb, Bi or Po can be far wider than the real one, as it is in PbTe and Bi₂Te₃.", "With spin–orbit coupling a gap in r²SCAN+rVV10 is usually too narrow, unless the bands are inverted, so it needn't be nearer the real one than the gap without."], "caution": "Some of these results are doubtful; see the notes after them.", "values": {"filled_shells": {"K 3p": {"electrons_per_atom": 6.0, "centre_eV": -14.68, "lower_mark_eV": -14.7, "upper_mark_eV": -14.6}, "Zn 3d": {"electrons_per_atom": 10.0, "centre_eV": -6.71, "lower_mark_eV": -6.8, "upper_mark_eV": -6.6}, "Bi 6s": {"electrons_per_atom": 1.8, "centre_eV": -9.91, "lower_mark_eV": -10.2, "upper_mark_eV": -8.2}, "Bi 6p": {"electrons_per_atom": 4.7, "centre_eV": -1.13, "lower_mark_eV": -3.1, "upper_mark_eV": -0.2}}, "shares_within_0.3_eV_of_the_valence_band_top_percent": {"Bi 6p": 82, "Ca 3d": 12, "Zn 3d": 1, "the rest": 5}, "shares_within_0.3_eV_of_the_conduction_band_bottom_percent": {"Ca 3d": 18, "Bi 6p": 16, "Bi 6s": 7, "the rest": 58}, "shares_of_the_highest_filled_state_percent": {"Bi 6p": 92, "Zn 3d": 1, "Ca 3d": 1, "the rest": 6}, "shares_of_the_lowest_empty_state_percent": {"Bi 6s": 27, "Bi 6p": 4, "Ca 3d": 4, "the rest": 65}}, "structure": {"cell": {"a": 7.079, "b": 16.234, "c": 7.259}, "sites": [["K", "8j", 0.2369, 0.3249, 0], ["Ca", "4a", 0, 0, 0.25], ["Zn", "4b", 0.5, 0, 0.25], ["Bi", "8j", 0.221, 0.6007, 0]], "relaxed_in": "r²SCAN+rVV10", "starting_structure": "a calculated one from the Alexandria database"}, "ground_state": {"method": "r²SCAN+rVV10", "program": "our DFT code", "energy_above_hull_meV_per_atom": 29, "magnetic_order": "none"}, "notes_on_the_results": {"notes": ["The highest energy at which K 3p holds most of the states is −14.61 eV, and the next band begins 4.15 eV above that.", "The rest of the states lies in shells that aren't named, such as most elements' outer s, or in no orbital, as between the atoms. At the conduction-band bottom it is so large that the named shells are a poor description. Most metals' empty p shells aren't projected on, so their neighbours' counts and shares take in part of that weight."]}, "run_times": {"this_property": ["Our DFT code, r²SCAN+rVV10 single point with density of states, 2 runs (12 atoms, 5×5×5 k-mesh, 9×9×9 k-mesh for the density of states): 46 to 60 s each on 16 vCPUs (Intel Xeon).", "Of these, the runs added for the analysis of the shells (methods run: r²SCAN+rVV10) used 12 vCPU-minutes.", "Of these, the runs added for the analysis of the band edges (methods run: r²SCAN+rVV10) used 16 vCPU-minutes.", "A calculation may also rest on runs that weren't added for it."]}}